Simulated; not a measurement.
{"formula": "Bi3SbTe6", "space_group": "R-3m", "property": "a dopant's or impurity's charge states, levels and formation energy", "of": {"defect": "interstitial F"}, "series": ["Guests between the atoms in Bi3SbTe6 (R-3m)", "F between the atoms in different crystals"], "results": {"r²SCAN+rVV10": {"method": {"name": "r²SCAN+rVV10 supercell at one k-point, searched from several starting structures in PBEsol, corrected for its size, and set against HSE06's band edges, with the energies of the states that are stable or nearly so from a larger supercell of 120 atoms at four k-points", "program": "VASP 6.6.1 for the supercells and the alignment of the band edges, and our DFT code for the host's permittivities, gap in HSE06 and competing phases, with our own scripts for the search, the relaxations and the size correction", "known_error": "As it's run here, against 10 measured levels of interstitials (all in Si or Ge), this method was 0.08 eV off on average, or 7% of the gap (18% at worst), where guessing mid-gap is 27% off. Any that it didn't find in the gap (2) count as at its edge. That passed our mark. For impurities of all sorts it missed our pass mark in Ge, since it lacked over a fifth of the levels and it often mistook the change from one guest to another: 29 levels were 24% of the gap off on average, and mostly too high. The tests of the method as it's run here weren't blind: the calculation, and our rules for which values count, were refined after results on those cases had been seen, though nothing was fitted to them. Formation energies were checked only for 8 interstitial 3d metals in Si, and were 0.43 eV (16%) from measured ones on average, and mostly too low.", "formation_energies": "They are VASP's, all raised by 0.07 eV, which is our DFT code's difference from it on single points at a charge of −1, each with its own elements. That is because VASP's PAW files here are lighter."}, "values": {"host_band_gap_in_HSE06_eV": 0.7, "stable_charges": [1, -1], "further_charges_may_be_stable": true, "transition_levels": [{"charges": "+1/-1", "above_valence_band_eV": 0.05, "below_conduction_band_eV": 0.65}], "formation_energy_with_fermi_level_at_valence_band_top_eV": {"+1": 1.16, "-1": 1.25}, "formation_energy_with_fermi_level_in_mid_gap_eV": 0.9, "growth_for_these_energies": {"favours_the_defect": "most", "chemical_potentials_from_elements_at_0_K_eV": {"F": -3.34}, "in_equilibrium_with": ["elemental Te", "solid Bi₂Te₃ from the Materials Project", "solid BiF₃ from the Materials Project"]}}, "bader_charges": {"method": "Bader's partition of r²SCAN+rVV10's density in our DFT code, on VASP's structures and spins, in units of e. They are usually much smaller than formal charges.", "by_the_cell's_charge": {"+1": {"guest": -0.8, "nearest_neighbours": [{"element": "Bi", "count": 1, "mean_charge": 1.05, "in_the_perfect_crystal": 0.75}, {"element": "Te", "count": 1, "mean_charge": 0.05, "in_the_perfect_crystal": -0.43}]}, "−1": {"guest": -0.83, "nearest_neighbours": [{"element": "Bi", "count": 3, "mean_charge": 0.9, "in_the_perfect_crystal": 0.75}, {"element": "Te", "count": 3, "mean_charge": -0.34, "in_the_perfect_crystal": -0.39}]}}}, "second_code": {"method": "Our DFT code repeated the stable states in r²SCAN+rVV10 as single points on VASP's structures and spins, with its own PAW files and its own energies of the elements. It then searched each for a lower electronic state, with the spin free and the atoms held. The structures, the band edges, any change in a larger supercell and any hydrogen-like estimate are taken from the first calculation, so those aren't checked.", "levels_above_valence_band": {"(+1/−1)": {"VASP_eV": 0.05, "dft_eV": 0.06, "difference_as_percent_of_the_gap": 2.4}}, "formation_energy_from_the_elements_in_mid_gap": {"VASP_eV": -2.51, "dft_eV": -2.44, "difference_as_percent": 2.8}, "search_by_charge": {"+1": "It found no state more than 0.05 eV lower.", "−1": "It found no state more than 0.05 eV lower."}}}, "HSE06": {"method": {"name": "HSE06 supercell at one k-point, with the atoms relaxed from where r²SCAN+rVV10 left them after a search in PBEsol, and corrected for its size, with r²SCAN+rVV10's changes of energy in a larger supercell of 120 atoms at four k-points", "program": "Our DFT code, after the semilocal runs in VASP 6.6.1, with our own scripts for the search, the relaxations and the size correction", "known_error": "As it's run here, against 9 measured levels of interstitials (all in Si or Ge), this method was 0.13 eV off on average, or 12% of the gap (28% at worst), where guessing mid-gap is 26% off. Any that it didn't find in the gap (2) count as at its edge. That missed our pass mark, since it lacked over a fifth of the levels. It gave no value for 1 more. For impurities of all sorts it missed our pass mark in Ge, since it lacked over a fifth of the levels and it often mistook the change from one guest to another: 30 levels were 24% of the gap off on average, and mostly too high. The tests of the method as it's run here weren't blind: the calculation, and our rules for which values count, were refined after results on those cases had been seen, though nothing was fitted to them."}, "values": {"host_band_gap_eV": 0.72, "stable_charges": [1, -1], "transition_levels": [{"charges": "+1/-1", "above_valence_band_eV": 0.15, "below_conduction_band_eV": 0.57}]}}, "DD-RSH-CAM": {"method": {"name": "DD-RSH-CAM supercell at one k-point, with the atoms relaxed from where r²SCAN+rVV10 left them after a search in PBEsol, and corrected for its size, with r²SCAN+rVV10's changes of energy in a larger supercell of 120 atoms at four k-points", "program": "Our DFT code, after the semilocal runs in VASP 6.6.1, with our own scripts for the search, the relaxations and the size correction", "known_error": "As it's run here, against 9 measured levels of interstitials (all in Si or Ge), this method was 0.23 eV off on average, or 20% of the gap (54% at worst), and mostly too high, where guessing mid-gap is 26% off. Any that it didn't find in the gap (2) count as at its edge. That missed our pass mark, since it lacked over a fifth of the levels. It gave no value for 1 more. For impurities of all sorts it missed our pass mark in Ge, since it lacked over a fifth of the levels and it often mistook the change from one guest to another: 30 levels were 23% of the gap off on average, and mostly too high. The tests of the method as it's run here weren't blind: the calculation, and our rules for which values count, were refined after results on those cases had been seen, though nothing was fitted to them."}, "values": {"host_band_gap_eV": 0.56, "stable_charges": [1, -1], "further_charges_may_be_stable": true, "transition_levels": [{"charges": "+1/-1", "above_valence_band_eV": 0.02, "below_conduction_band_eV": 0.54}]}}}, "agreement": "The functionals r²SCAN+rVV10, HSE06 and DD-RSH-CAM agree that this defect can turn positive (a donor level) or negative (an acceptor level), and that it is stable at a charge of +1 and −1. A level counts here however deep it is, and needn't dope the crystal. Further charges may be stable in r²SCAN+rVV10 and DD-RSH-CAM. The one level that can be compared is (+1/−1): r²SCAN+rVV10, HSE06 and DD-RSH-CAM put it 7%, 21% and 4% of the way up their gaps, and differ by 17% of the gap. These results aren't independent: the hybrids start from r²SCAN+rVV10's structures and spins, or from each other's, and try no other charge, and r²SCAN+rVV10 takes HSE06's band edges.", "formation_energy_from_the_elements_in_mid_gap": {"about": "The guest comes from its element at 0 K, and any atom that it replaces returns to its own, so no compound limits their chemical potentials. The Fermi level is in the middle of HSE06's gap, and each method has its own lowest charge there. The elements have r²SCAN's structures and magnetic orders in each method, but for weak moments and moves worth under 0.05 eV, and any change that r²SCAN found in a larger supercell is added in each. Unless it's noted otherwise, the r²SCAN and rev-vdW-DF2 values are VASP's, shifted by our DFT code's difference from it on single points in r²SCAN. The HSE06 value comes from the same code and supercells as its levels, with no dispersion forces. The rev-vdW-DF2 value comes from single points in VASP on r²SCAN's structures and spins, at each charge within 0.5 eV of the lowest in r²SCAN. HSE06's and rev-vdW-DF2's formation energies haven't been checked against measurements.", "r²SCAN+rVV10": {"program": "VASP, shifted towards our DFT code", "charge": -1, "energy_eV": -2.44}, "HSE06": {"program": "our DFT code", "charge": -1, "energy_eV": -2.07, "by_charge_with_fermi_level_at_valence_band_top_eV": {"+1": -2.01, "−1": -1.71}}, "rev-vdW-DF2": {"program": "VASP, shifted towards our DFT code", "charge": -1, "energy_eV": -2.32}, "agreement": {"on_the_sign": "they agree", "spread_eV": 0.37, "spread_as_percent_of_the_mean_size": 16}}, "explaining_quantities": {"about": "These are for the first supercell, and the charges that came out stable, except those whose energy is only an estimate. Each functional relaxes from the last one's structure, and stops once it's predicted to gain under 8 meV more (16 in r²SCAN, after its first step), so distances may be a few hundredths of an Å off its own minimum, or still the last one's. One k-point can split bonds that should be equal, by as much as 6% for a soft centre in a narrow gap, and so a splitting of that size doesn't show a real distortion. A guest's move off its site may be false too. Orbitals are Kohn–Sham ones at the supercell's one k-point, which misses the band edges, and count from that functional's own valence-band top with no correction for the cell's charge, so they aren't transition levels. The nearest atoms needn't all be bonded.", "host_band_edges_on_r²SCAN+rVV10's_structure_with_the_mean_potentials_aligned": {"r²SCAN+rVV10": {"valence_band_top_eV": 0.0, "conduction_band_bottom_eV": 0.53}, "HSE06": {"valence_band_top_eV": -0.16, "conduction_band_bottom_eV": 0.54}}, "host_static_permittivity_in_r²SCAN_principal_values": [25.4, 127.7, 127.7], "r²SCAN+rVV10": {"moments_and_shares": "within VASP's atomic spheres", "by_charge": {"+1": {"nearest_atoms_Å": {"Bi": [2.24, 2.89, 3.12], "Te": [2.39]}, "largest_move_of_a_host_atom_Å": 0.99, "the_cell's_moment_μB": 0, "highest_filled_orbital": {"eV": -0.37, "percent_on_the_guest": 0}, "lowest_empty_orbital": {"eV": 0.56, "percent_on_the_guest": 2}}, "-1": {"no_atom_moved_in_this_functional": true, "nearest_atoms_Å": {"Bi": [2.51, 2.53, 2.53], "Te": [2.93, 2.93, 2.94]}, "largest_move_of_a_host_atom_Å": 0.25, "the_cell's_moment_μB": 0, "highest_filled_orbital": {"eV": -0.35, "percent_on_the_guest": 1}, "lowest_empty_orbital": {"eV": 0.99, "percent_on_the_guest": 0}}}}, "HSE06": {"moments_and_shares": "Hirshfeld's and Voronoi's, in our DFT code", "by_charge": {"+1": {"nearest_atoms_Å": {"Bi": [2.23, 2.91, 3.13], "Te": [2.37]}, "largest_move_of_a_host_atom_Å": 1.0, "the_cell's_moment_μB": 0, "highest_filled_orbital": {"eV": -0.34, "percent_on_the_guest": 0}, "lowest_empty_orbital": {"eV": 0.93, "percent_on_the_guest": 3}}, "-1": {"nearest_atoms_Å": {"Bi": [2.51, 2.53, 2.53], "Te": [2.93, 2.94, 2.94, 3.13]}, "largest_move_of_a_host_atom_Å": 0.25, "the_cell's_moment_μB": 0, "highest_filled_orbital": {"eV": -0.32, "percent_on_the_guest": 1}, "lowest_empty_orbital": {"eV": 1.24, "percent_on_the_guest": 0}}}}, "DD-RSH-CAM": {"moments_and_shares": "Hirshfeld's and Voronoi's, in our DFT code", "by_charge": {"+1": {"nearest_atoms_Å": {"Bi": [2.21, 2.9, 3.12], "Te": [2.37]}, "largest_move_of_a_host_atom_Å": 0.98, "the_cell's_moment_μB": 0, "highest_filled_orbital": {"eV": -0.39, "percent_on_the_guest": 0}, "lowest_empty_orbital": {"eV": 0.71, "percent_on_the_guest": 3}}, "-1": {"nearest_atoms_Å": {"Bi": [2.5, 2.52, 2.52], "Te": [2.94, 2.95, 2.95, 3.12]}, "largest_move_of_a_host_atom_Å": 0.24, "the_cell's_moment_μB": 0, "highest_filled_orbital": {"eV": -0.38, "percent_on_the_guest": 0}, "lowest_empty_orbital": {"eV": 1.08, "percent_on_the_guest": 0}}}}}, "structure": {"host": {"relaxed_in": "r²SCAN+rVV10", "relaxed_by": "our DFT code", "cell": {"a": 8.738, "c": 31.27}, "sites": [["Bi", "18h", 0.1658, 0.8342, 0.7317], ["Sb", "6c", 0, 0, 0.3973], ["Te", "3a", 0, 0, 0], ["Te", "6c", 0, 0, 0.2124], ["Te", "9e", 0.5, 0, 0], ["Te", "18h", 0.162, 0.838, 0.5479]], "starting_structure": "an ordered model of a disordered alloy, made by putting other elements into a structure from the Materials Project or the Crystallography Open Database and relaxing it with the learned potential PET-OMat"}, "defect_in_r²SCAN+rVV10": {"supercell_vectors_Å": [[-4.369, -2.523, -10.423], [8.738, 5.045, -10.423], [0.0, -15.135, 0.0]], "the_16_nearest_atoms_from_the_guest_by_charge_Å": {"+1": [["Bi", -1.84, 0.88, 0.92], ["Te", 1.15, -0.84, -1.91], ["Bi", 2.79, 0.63, 0.38], ["Bi", 0.7, -3.02, 0.37], ["Te", 0.59, 2.02, 2.68], ["Te", -1.63, -1.78, 2.66], ["Te", -1.56, 3.25, -1.06], ["Te", -3.75, -0.55, -1.04], ["Te", 2.75, -1.78, 2.6], ["Te", 2.71, 3.29, -1.17], ["Sb", 0.64, 4.48, 0.53], ["Te", 0.57, 2.08, -4.02], ["Sb", 0.53, -0.52, 4.63], ["Te", -1.69, -4.27, -1.13], ["Te", -1.71, -1.83, -4.04], ["Sb", -3.77, -3.01, 0.66]], "-1": [["Bi", -0.01, -2.38, -0.78], ["Bi", 2.07, 1.2, -0.81], ["Bi", -2.09, 1.2, -0.78], ["Te", 2.44, -1.38, 0.83], ["Te", -2.43, -1.39, 0.88], ["Te", 0.02, 2.82, 0.82], ["Te", 0.03, 0.03, -3.14], ["Te", -0.01, 0.0, 3.64], ["Te", 0.0, -4.99, 0.82], ["Te", -4.33, 2.51, 0.83], ["Te", 4.34, 2.51, 0.83], ["Sb", -4.43, -2.55, -0.91], ["Sb", 4.44, -2.55, -0.95], ["Te", -2.15, -3.71, -2.94], ["Te", -4.3, 0.0, -2.95], ["Te", 2.17, -3.71, -2.96]]}}}, "notes": {"on all the methods": ["Charges from +1 to −3 were calculated, in a supercell of 60 atoms whose images lie 11.6 Å apart. There, at one mean-value k-point, away from Γ, VASP relaxed 112 defect structures with PBEsol, and then, with r²SCAN+rVV10, the best at each charge that the defect held. A relaxation stops, often at its first step in the second functional, once it is predicted to gain under 4 meV more in the first or 8 meV in the second (16 after its first step), and that gain is counted. One that runs out of steps may have up to 50 meV left. The size correction (after Kumagai and Oba) uses a static permittivity of 25 to 128 by axis. Of the structures in PBEsol, 72 began from random places, at charges of +1, 0 and −1, and four of these came to no usable end. An earlier best structure at each such charge was also relaxed further in PBEsol, towards a tolerance of 0.2 meV. Where PBEsol left other forms near the best there, the lowest few were relaxed in r²SCAN+rVV10 too. Last, five in PBEsol began from the best structure of a nearby charge. That stage found no clearly lower state that is counted. Since the first supercell's size can decide between close structures, four more of them, at charges of +1 and −1, were relaxed in r²SCAN+rVV10 in a larger one too. No clearly lower state came of that.", "Only its likeliest places and some random ones were calculated, so a lower one may have been missed.", "A guest that takes a host atom's site, and leaves that atom between the others, can count as this defect too, but the search often misses such forms. The values aren't compared with those of the two as separate defects, which may cost less.", "Only the nearest neighbours are listed, so longer bonds may be left out.", "Every value leaves out spin–orbit coupling, which in r²SCAN+rVV10 narrows the host's gap by 0.46 eV (84%).", "The host was relaxed with its symmetry kept. On a coarser k-mesh that both codes took, VASP's gap with the supercell's PAW files differs from our DFT code's in HSE06 by −0.063 eV (−9.0%), and in DD-RSH-CAM by −0.051 eV (−9.0%). The conduction-band bottom is set by our DFT code's gap, so depths below it from VASP's cells would change by as much against VASP's own.", "DD-RSH-CAM's share of exact exchange comes from the electronic permittivity in r²SCAN, and wasn't made self-consistent. Fitted to the screening in the random-phase approximation on r²SCAN's bands, its inverse range is 1.16 Å⁻¹.", "Spin–orbit coupling closes the host's gap in r²SCAN, or nearly does, and may invert its bands, so that gap's change may understate how far the edges move.", "The search can still miss a lower structure. In 91 settled defects of a random sample, twelve further random starting structures at each charge that they held lowered the least energy at some Fermi level by over 0.1 eV in 11, in r²SCAN's first supercell. The median of those falls was 0.4 eV (17% of the gap), and the largest 1.9 eV. Counting unstable charges too, 27 of 424 states fell by over 0.1 eV. This record's search had one more round than was tested there, and how often that still misses a structure wasn't measured.", "To scale any error here, 0.1 eV is 14% of this crystal's gap in HSE06. The tests and other runs of ours that the methods' notes cite mostly used earlier builds of the programs."], "on r²SCAN+rVV10": ["Aligned by the mean electrostatic potential, HSE06's valence-band top lies 0.16 eV below r²SCAN+rVV10's, and its conduction-band bottom level with r²SCAN+rVV10's, whose gap is 0.53 eV with the supercell's settings. Unless it is said below, a deep level stays put while those edges move, so its depth changes by that edge's shift.", "With r²SCAN+rVV10, VASP also relaxed the states that are stable or nearly so in a larger supercell, of 120 atoms whose images lie 16.9 Å apart, and corrected them likewise. That changed their energies by −0.13 eV at +1, −0.07 eV at 0 and −0.05 eV at −1. In that cell they and the perfect crystal were last relaxed with four k-points in place of one, which by itself changed their energies by up to 0.07 eV. The results include those changes, while the structures are the first cell's. Any other charge takes the change of the nearest one that was repeated. Counting from the valence-band top, the first cell alone gave (+1/−1) at 0.01 eV.", "The level (+1/−1) takes more than one electron at once, but there the charge 0 lies 0.04 eV higher by a hydrogen-like estimate, so near that a negative U isn't shown.", "At a charge of −1, it has 3 Bi at 2.52 Å and 3 Te at 2.93 Å. At a charge of +1, it has 1 Bi at 2.24 Å and 1 Te at 2.39 Å, and one Te atom has moved 1.0 Å away from it.", "These energies put the crystal 1 meV per atom above its competing phases of other formulas, which is within the functional's error, so it is taken as level with them, which narrows the chemical potentials' range or fixes them. From its element at 0 K, whatever else that would form, it costs 3.34 eV less.", "F₂ is taken as no richer than at 1000 K and 1 bar, and all else is at 0 K.", "The level (+1/−1) lies so near the valence-band top that the charge +1 may not be stable.", "The chemical potentials rest on energies at 0 K in r²SCAN+rVV10, by our DFT code, of the elements, the host and any competing phases, each relaxed within its symmetry and searched for lower magnetic states in small cells. Those phases were picked from lists of known and predicted crystals by earlier calculations and learned potentials' estimates, so one may have been missed. Unmeasured cells that seem to be only the host with a little of the guest weren't counted."], "on HSE06": ["Our DFT code then relaxed the perfect cell and three of the defect's structures in HSE06, on the same lattice but without dispersion forces. The perfect cell's atoms moved by up to 0.04 Å, which gained 0.05 eV, and the defect's structures were given the same moves beforehand. The valence-band top and the gap of 0.72 eV are HSE06's by our DFT code for the crystal's own cell, whose atoms were relaxed likewise, but on a k-mesh and with its symmetry kept. That widened the gap by 0.02 eV.", "At each structure's end our DFT code searched for a lower electronic state, with the net spin free. The atoms were held in that search, so it can miss a state that is lower only once they have moved. For the states that count it found none more than 0.03 eV lower.", "With r²SCAN+rVV10, VASP also relaxed the states that are stable or nearly so in a larger supercell, of 120 atoms whose images lie 16.9 Å apart, and corrected them likewise. That changed their energies by −0.13 eV at +1, −0.07 eV at 0 and −0.05 eV at −1. In that cell they and the perfect crystal were last relaxed with four k-points in place of one, which by itself changed their energies by up to 0.07 eV. HSE06 wasn't run in that cell, and its energies at those charges are given the same changes. Any other charge takes the change of the nearest one that was repeated.", "As the Fermi level rises through the gap, the defect's charge goes from +1 to −1. (+1/−1) lies 0.15 eV above the valence-band top and 0.57 eV below the conduction-band bottom. It takes more than one electron at once (negative U), and there the charge 0 lies 0.15 eV higher by a hydrogen-like estimate.", "Counting from the valence-band top, the study from r²SCAN+rVV10's energies, in HSE06's gap of 0.70 eV on r²SCAN's structure, has (+1/−1) at 0.05 eV.", "At a charge of −1, it has 3 Bi at 2.52 Å and 3 Te at 2.94 Å. At a charge of +1, it has 1 Bi at 2.23 Å and 1 Te at 2.37 Å, and one Te atom has moved 1.0 Å away from it.", "The defect's own relaxation in HSE06 gained 0.05 eV at +1, 0.03 eV at 0 and 0.01 eV at −1."], "on DD-RSH-CAM": ["Our DFT code then relaxed the perfect cell and three of the defect's structures in DD-RSH-CAM, on the same lattice but without dispersion forces. The perfect cell's atoms moved by up to 0.02 Å, which gained 0.01 eV, and the defect's structures were given the same moves beforehand. The valence-band top and the gap of 0.56 eV are DD-RSH-CAM's by our DFT code for the crystal's own cell, whose atoms were relaxed likewise, but on a k-mesh and with its symmetry kept. That hardly changed the gap. DD-RSH-CAM's share of exact exchange falls from 100% at short range to 4% at long range, which is the inverse of the crystal's electronic permittivity, and is half way between at 0.4 Å.", "At each structure's end our DFT code searched for a lower electronic state, with the net spin free. The atoms were held in that search, so it can miss a state that is lower only once they have moved. For the states that count it found none more than 0.03 eV lower.", "With r²SCAN+rVV10, VASP also relaxed the states that are stable or nearly so in a larger supercell, of 120 atoms whose images lie 16.9 Å apart, and corrected them likewise. That changed their energies by −0.13 eV at +1, −0.07 eV at 0 and −0.05 eV at −1. In that cell they and the perfect crystal were last relaxed with four k-points in place of one, which by itself changed their energies by up to 0.07 eV. DD-RSH-CAM wasn't run in that cell, and its energies at those charges are given the same changes. Any other charge takes the change of the nearest one that was repeated.", "As the Fermi level rises through the gap, the defect's charge goes from +1 to −1. (+1/−1) lies 0.02 eV above the valence-band top and 0.54 eV below the conduction-band bottom. It takes more than one electron at once, but there the charge 0 lies 0.02 eV higher by a hydrogen-like estimate, so near that a negative U isn't shown.", "Counting from the valence-band top, the study from r²SCAN+rVV10's energies, in HSE06's gap of 0.7 eV, has (+1/−1) at 0.05 eV. That puts (+1/−1) 0.65 eV below HSE06's conduction-band bottom.", "At a charge of −1, it has 3 Bi at 2.51 Å and 3 Te at 2.94 Å. At a charge of +1, it has 1 Bi at 2.21 Å and 1 Te at 2.37 Å, and one Te atom has moved 1.0 Å away from it.", "The defect's own relaxation in DD-RSH-CAM gained 0.03 eV at +1, 0.03 eV at 0 and 0.01 eV at −1.", "The level (+1/−1) lies so near the valence-band top that the charge +1 may not be stable."]}, "run_times": ["HSE06 single point, with a search for lower states, in our DFT code (60 atoms): 933 s on 8 vCPUs (AMD EPYC).", "HSE06 relaxation, with a search for lower states, in our DFT code, 4 runs (60 to 61 atoms): 907 to 2,193 s each on 8 vCPUs (AMD EPYC, Intel Xeon).", "HSE06 band edges of the host in our DFT code, 2 runs (20 atoms): 53 to 81 s each on 16 vCPUs (AMD EPYC).", "HSE06 relaxation of the host's own cell in our DFT code (20 atoms): 63 s on 8 vCPUs (AMD EPYC).", "DD-RSH-CAM single point, with a search for lower states, in our DFT code (60 atoms): 1,123 s on 8 vCPUs (AMD EPYC).", "DD-RSH-CAM relaxation, with a search for lower states, in our DFT code, 4 runs (60 to 61 atoms): 1,102 to 2,696 s each on 8 vCPUs (AMD EPYC, Intel Xeon).", "DD-RSH-CAM band edges of the host in our DFT code, 2 runs (20 atoms): 98 to 122 s each on 16 vCPUs (AMD EPYC).", "DD-RSH-CAM relaxation of the host's own cell in our DFT code (20 atoms): 223 s on 8 vCPUs (Intel Xeon).", "HSE06 single point of a reference in our DFT code (2 atoms): 5 s on 8 vCPUs (AMD EPYC).", "r²SCAN+rVV10 single point, with a search for lower states, in our DFT code, 3 runs (60 to 61 atoms): 112 to 306 s each on 8 vCPUs (AMD EPYC, Intel Xeon).", "r²SCAN+rVV10 single point of a reference in our DFT code (2 atoms): 4 s on 8 vCPUs (AMD EPYC)."]}